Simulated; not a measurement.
{"formula": "Co2PaOsO8", "space_group": "Cmmm", "property": "refractive index and optical absorption", "method": {"name": "r²SCAN+U by independent particles, moved to HSE06's gap, without excitons, local fields, phonons or spin–orbit coupling", "program": "dft", "known_error": "We have no test on magnets, and in our tests on 54 other crystals with direct gaps over 1.2 eV, it missed the refractive index measured below the gap by 3% on average."}, "notes": ["Spin–orbit coupling, which is left out, may change the gap and this spectrum.", "The onsets share the error of HSE06's gap. In our tests on 44 magnetic insulators of 3d metals, HSE06 missed the measured gap, mostly an edge of absorption, by 0.7 eV on average, and was usually too wide.", "The remaining notes are on the crystal's structure and ground state.", "Few compounds of Pa have been made, so a missing competing phase is likelier than usual.", "The magnetic orders were compared without spin–orbit coupling, which is strong on Os, and can change which is lowest.", "r²SCAN+U can choose the wrong magnetic order, or give one to a crystal that really has none."], "caution": "Some of these results are doubtful; see the notes after them.", "structure": {"cell": {"a": 6.512, "b": 6.571, "c": 6.581}, "sites": [["Co", "4k", 0, 0, 0.2625], ["Pa", "2b", 0.5, 0, 0], ["Os", "2c", 0.5, 0, 0.5], ["O", "4g", 0.1913, 0, 0], ["O", "4h", 0.2209, 0, 0.5], ["O", "8n", 0, 0.3034, 0.2822]], "relaxed_in": "r²SCAN+U (U = 2.3 eV on Co)", "starting_structure": "a calculated one from the Alexandria database"}, "values": {"refractive_index_at_long_wavelengths": 2.91, "electronic_permittivity": 8.46, "refractive_index_at_589_nm": 3.72, "refractive_index_at_589_nm_by_polarisation": {"along a": 4.99, "along b": 2.98, "along c": 2.94}, "birefringence_at_long_wavelengths": 0.6, "birefringence_at_589_nm": 2.047, "abbe_number": null, "onset_of_direct_absorption_at_1_per_μm_eV": 1.39, "onset_above_band_gap_eV": 0.28, "onset_of_direct_absorption_at_10_per_μm_eV": 1.74, "direct_absorption_at_589_nm_per_μm": 24, "efficiency_of_an_ideal_solar_cell_0.5_μm_thick_by_direct_absorption_percent": 24.8}, "ground_state": {"method": "r²SCAN+U", "program": "dft", "energy_above_hull_meV_per_atom": 60, "magnetic_order": "antiferromagnetic"}, "notes_on_the_results": {"notes": ["Every transition is moved up by 0.87 eV, which makes the least direct gap 1.35 eV, as in HSE06. The band gap in HSE06 is 1.11 eV, and without phonons nothing is absorbed between the two.", "The transition across r²SCAN+U's least direct gap is forbidden or nearly so: its Kane energy 2|p|²/m is under 0.01 eV. No transition at that point up to 3.0 eV higher has a mean Kane energy of 1 eV.", "Some polarisation reaches 1 per μm at 1.37 eV, and at 1.48 eV all of them do, a spread of 0.12 eV. By axis, it is first reached at 1.45 eV along a, 1.48 eV along b and 1.37 eV along c.", "Up to 8 eV, the mean ε₂, smoothed by 0.1 eV, has peaks of 9.9 at 2.7 eV and 6.3 at 3.7 eV.", "Light of 589 nm lies above the direct gap, so the index there is the real part of a complex one, which we haven't tested and which can change fast with the wavelength. The mean index doesn't rise from 656 nm to 486, where it is 3.41 and 3.21, so it has no Abbe number.", "Sunlight (AM1.5G) offers 44.1 mA/cm² above the band gap of 1.11 eV, of which a film 500 nm thick on a mirror, with no reflection at its front, absorbs 33.3 by direct transitions. With only the radiative loss of a perfect absorber with that gap, a film's efficiency would be 24.8%. That is as uncertain as the absorption near the edge.", "The shift exceeds the gap that it corrects, so the strength of the absorption near the edge is uncertain. Where that absorption is strong, the index is uncertain too, even at long wavelengths. In a magnet one shift for all transitions is crude, and those within an ion's own shell, which colour many such crystals, are missing. With Pa, spin–orbit coupling could lower the edge by anything from almost nothing to about 1.2 eV, and no value from this spectrum is corrected for that. If p, d or f levels of Pa and Os form a band edge, spin–orbit coupling mixes them, which can brighten a weak or forbidden transition, though not one that parity forbids, and can shrink the spread between polarisations. r²SCAN+U misplaces the f levels of Pa, so the transitions from or to them are unreliable.", "HSE06 can hold up moments and open a false gap in a compound of a 4d or 5d metal that is really a metal, as many ruthenates and molybdates are.", "The remaining notes are on the crystal's structure and ground state.", "The crystal has moments on Os, which has no U, and in our tests on such compounds so narrow a gap in r²SCAN+U was typically a seventh of HSE06's."]}, "run_times": {"this_property": ["HSE06 single point with band energies (24 atoms, 32 k-points, bands at 4 k-points, spin-polarised): 8.6 min on 16 vCPUs (Intel Xeon).", "r²SCAN+U single point with independent-particle optics, 2 runs (24 atoms, 128 k-points, spin-polarised): 44 s (1 k-point for the optics, 82 empty bands) and 25 min (119 empty bands, k·p interpolation between the k-points) on 16 vCPUs (Intel Xeon).", "Together these used 9.3 vCPU-hours."]}}